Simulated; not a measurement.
{"formula": "NiPt3Cu2", "space_group": "P4/mmm", "property": "altermagnetism and spin splitting", "method": {"name": "r²SCAN", "program": "dft", "known_error": "Its classing of a given order agreed with a second analysis for all 137 antiferromagnets in our tests, so it is as sure as the calculated order and structure."}, "notes": ["These values belong to the calculated collinear order, which may well not be the real one, and another order would have others.", "The values leave out spin–orbit coupling.", "The remaining notes are on the crystal's structure and ground state.", "r²SCAN can give a metal moments that are too large, or that the real one lacks, and can choose the wrong order."], "caution": "The crystal's structure or ground state is in some doubt; see the notes after the results.", "structure": {"cell": {"a": 2.742, "c": 10.671}, "sites": [["Ni", "1a", 0, 0, 0], ["Pt", "1d", 0.5, 0.5, 0.5], ["Pt", "2h", 0.5, 0.5, 0.1624], ["Cu", "2g", 0, 0, 0.3324]], "relaxed_in": "r²SCAN", "starting_structure": "a calculated one from the Alexandria database"}, "values": {"is_altermagnet": false, "largest_spin_moment_within_a_sphere_μB": 1.08}, "ground_state": {"method": "r²SCAN", "program": "dft", "energy_above_hull_meV_per_atom": 12, "magnetic_order": "antiferromagnetic", "kind_of_order_is_decided_in_this_method": false}, "notes_on_the_results": {"notes": ["In the calculated order, spins are parallel out to 9.88 Å, and opposed in half of the Ni–Ni pairs at 10.67 Å and in none at 10.97 Å. The real crystal's pattern can be another.", "It isn't an altermagnet, since a translation takes one spin's atoms to the other's, which makes the two spins' bands the same at every k-point. None of the orders that were searched is one.", "The remaining notes are on the crystal's structure and ground state.", "The magnetic order is undecided, since the lowest states are too close to rank with confidence."]}}